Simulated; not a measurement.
{"material": "A free film of cubic (Fm-3m) ZrO2 with (111) faces, 2 layers of cations thick, at its crystal's own lattice, bare", "series": ["A free film of ZrO2 with faces that come from the fluorite cube's {111}, 2 layers of cations thick, at its crystal's own lattice, bare. What changes is the phase and its face.", "A free film of cubic (Fm-3m) ZrO2 with (111) faces, at its crystal's own lattice, bare. What changes is the thickness.", "A free film of a compound in the phase cubic (Fm-3m) with (111) faces, 2 layers of cations thick, at its crystal's own lattice, bare. What changes is the compound."], "method": "Plane-wave PAW DFT in VASP 6.6.1, with static nuclei and a 600 eV cutoff, on a neutral periodic film of Zr8O16 with 14 Å of vacuum and a dipole correction. It was cut from the crystal's r²SCAN+rVV10 structure (indexed on a cell of 5.080, 5.080 and 5.080 Å at 90.0°, 90.0° and 90.0°), with a face of 7.184 × 7.184 Å at 60.0°. Energies are on a 1×2 k-mesh that is shifted off Γ. Levels are on a 2×2 one with Γ, which can miss a band's edge, and so are HSE06's energies, as differences from r²SCAN+rVV10's. One-shot HSE06 is HSE06's energy and levels on r²SCAN+rVV10's orbitals, without self-consistency. There is no vibrational energy, substrate or electrode. The learned potential PET-MAD, with an electrostatic term of ours, relaxed 242 arrangements of a face on 1 cut between the layers of cations, with the inside held, and then 16 whole films. With its steps, r²SCAN+rVV10 relaxed 3 structures, and this is the lowest that keeps the phase. The others ended -0.02 and -0.02 eV from it. No larger cell was searched, and no other phase unless the film fell into it. It was held to the symmetry that it was cut with. The other functionals' values are single points on that structure and on its crystal's. By our own marks, a film keeps its phase if at most a twentieth of its middle layers' bonds break, as few are new, and as vectors they lie within 0.11 Å of the crystal's on average. A bond that moves by over 1.2 Å counts as broken.", "known_errors": ["r²SCAN+rVV10's bare surface energies, as means over Wulff shapes, against 17 measured on oxides, nearly all by calorimetry on powders: 28% off on average (our mark is 25%), and 7 are too large in size; the changes between them are 79% off (mark 50%), and 37 of 49 go the right way. This missed our marks. The measurements disagree too: monoclinic ZrO2 has 3.45 J/m² by its heat of solution (Radha et al., 2009), and 1.93 by that of adsorbing water (Drazin and Castro, 2015).", "r²SCAN+rVV10's shifts of the outer atoms, against 18 from diffraction on TiO2, Al2O3, MgO and ZnO: 64% off on average (our mark is 40%), and 12 are too large in size; 16 of 18 have the right sign. This missed our marks.", "The crystals' ionisation energies in HSE06, one-shot or self-consistent, against 9 from photoemission on oxides and GaN: 7% off on average (our mark is 10%), and 3 are too large in size; the changes between them are 71% off (mark 50%), and 24 of 27 go the right way. This missed our marks.", "A search with twice the effort, from another seed, found a lower form, by over 0.02 J/m², in 0 of 40 bare films that keep their phase. The largest gain was 0.00 J/m², or 0% of their mean surface energy.", "The records give the forms so found, but a film with no such start may have missed as much.", "In PBEsol, Quantum ESPRESSO's energies for each area differ from VASP's by 1.1% on average, in 82 of our bare films.", "On average over the 319 of our bare ZrO2 films that had both, one-shot HSE06 differs from self-consistent HSE06 by 0.2% in the energy for each area, +0.05 eV (+0.6%) in the ionisation energy and +0.12 eV (+2.4%) in the gap."], "thickness_at_the_crystal's_density_nm": 0.59, "r²SCAN+rVV10_phase": "Of the 32 bonds that its middle has as cut, it has broken 0, and it has made 0 new. As vectors they lie 0.03 Å from the crystal's. The coordination there is 6.9. So it keeps its phase, but only while its symmetry is held. Without its symmetry, the lowest film that was found lies 0.02 eV a cell (3 meV per cation) lower in r²SCAN+rVV10, at the same lattice. Of the 32 bonds that that one's middle has as cut, it has broken 0, and it has made 0 new. As vectors they lie 0.14 Å from the crystal's. The coordination there is 6.7. So it has left its phase, as it was cut.", "energies": {"about": "The film's energy over that of its crystal, for the area of its two faces, so it's their mean.", "surface_energy_J_per_m2": {"r²SCAN+rVV10": 1.229, "r²SCAN": 1.006, "PBEsol": 0.99, "LDA": 1.231, "one-shot HSE06": 0.937, "HSE06": 0.939, "spread_as_percent_of_the_main_value": 24}, "the_compound's_usual_phase": "monoclinic (P2₁/c)", "the_film's_energy_over_that_phase's_crystal_meV_per_cation": {"r²SCAN+rVV10": 995.2, "r²SCAN": 869.4, "PBEsol": 833.6, "LDA": 953.2, "one-shot HSE06": 828.1, "HSE06": 824.9}, "its_own_crystal's_part_of_that_meV_per_cation": {"r²SCAN+rVV10": 138.1, "r²SCAN": 167.6, "PBEsol": 143.3, "LDA": 94.9, "one-shot HSE06": 174.4, "HSE06": 169.9}}, "r²SCAN+rVV10_stress": {"about": "The film's stress beyond its crystal's, as the mean of its two faces. It's positive where a face would shrink, and x is along the cell's first axis.", "surface_stress_N_per_m": {"xx": 5.21, "yy": 5.2, "xy": 0.0}}, "levels_eV": {"the_top's_vacuum_over_the_bottom's": {"r²SCAN+rVV10": 0.0, "r²SCAN": 0.0, "PBEsol": 0.0, "LDA": 0.0, "HSE06": 0.0}, "about_the_edges": "Against the vacuum beside each face. The film's own edges are its last filled and first empty levels, wherever in the film they lie. The crystal's edges are those of the bulk, placed by the mean potential at the middle layers' cations, so they leave out surface states and confinement.", "the_film's_own_edges": {"r²SCAN+rVV10": {"top": {"ionisation_energy": 7.25, "electron_affinity": 2.78}, "bottom": {"ionisation_energy": 7.25, "electron_affinity": 2.78}, "gap": 4.46}, "one-shot HSE06": {"top": {"ionisation_energy": 7.96, "electron_affinity": 2.29}, "bottom": {"ionisation_energy": 7.96, "electron_affinity": 2.29}, "gap": 5.67}, "HSE06": {"top": {"ionisation_energy": 7.91, "electron_affinity": 2.35}, "bottom": {"ionisation_energy": 7.91, "electron_affinity": 2.35}, "gap": 5.57}}, "the_crystal's_edges": {"r²SCAN+rVV10": {"top": {"ionisation_energy": 7.02, "electron_affinity": 3.14}, "bottom": {"ionisation_energy": 7.02, "electron_affinity": 3.14}, "gap": 3.88}, "one-shot HSE06": {"top": {"ionisation_energy": 7.72, "electron_affinity": 2.65}, "bottom": {"ionisation_energy": 7.72, "electron_affinity": 2.65}, "gap": 5.08}, "HSE06": {"top": {"ionisation_energy": 7.71, "electron_affinity": 2.72}, "bottom": {"ionisation_energy": 7.71, "electron_affinity": 2.72}, "gap": 4.99}}}, "r²SCAN+rVV10_structure": {"about": "Coordinations are Hoppe's effective ones, with their weighted bond lengths. An anion's charge is Bader's, with its hydrogens'. A face's anions are those down to 1.2 Å under its outer layer of cations.", "space_group_within_0.05_A": "P-3m1", "its_cut_leaves_two_like_faces": true, "the_crystal": {"coordination": 8.0, "bond_A": 2.2, "bader_charge_e": 2.72, "anions": ["8 O on 4 cations at 2.20 Å, -1.36 e"]}, "layers_of_cations_from_the_top": {"coordination": [6.9, 6.9], "bond_A": [2.19, 2.19], "bader_charge_e": [2.69, 2.69]}, "spacings_between_them_A": [2.847], "their_changes_from_the_crystal's_percent": [-2.9], "each_face's_anions_and_any_foreign_ones_inside": {"top": ["4 O on 3 cations at 2.22 Å, -1.35 e", "4 O on 4 cations at 2.18 Å, -1.33 e"], "bottom": ["4 O on 3 cations at 2.22 Å, -1.35 e", "4 O on 4 cations at 2.18 Å, -1.33 e"]}, "cell_A": [[7.184, 0.0, 0.0], [3.592, 6.221, 0.0], [0.0, 0.0, 18.4]], "fractional_positions": {"O": "0.1667 0.1667 0.6199; 0.6667 0.6667 0.6199; 0.1667 0.6667 0.6199; 0.6667 0.1667 0.6199; 0.3333 0.3333 0.5368; 0.8333 0.8333 0.5368; 0.8333 0.3333 0.5368; 0.3333 0.8333 0.5368; 0.5000 0.5000 0.4632; 0.0000 0.0000 0.4632; 0.5000 0.0000 0.4632; 0.0000 0.5000 0.4632; 0.1667 0.1667 0.3801; 0.6667 0.6667 0.3801; 0.1667 0.6667 0.3801; 0.6667 0.1667 0.3801", "Zr": "0.0000 0.0000 0.5774; 0.0000 0.5000 0.5774; 0.5000 0.0000 0.5774; 0.5000 0.5000 0.5774; 0.3333 0.3333 0.4226; 0.3333 0.8333 0.4226; 0.8333 0.3333 0.4226; 0.8333 0.8333 0.4226"}}, "run_times": ["a crystal's r²SCAN+rVV10 relaxation in VASP, with steps from PET-MAD, 2 runs (12 atoms): 330 to 446 s each on 8 vCPUs (Intel Xeon).", "a search of the faces with the learned potential PET-MAD, 2 runs (24 atoms): 177 to 187 s each on 16 vCPUs (AMD EPYC).", "a film's r²SCAN+rVV10 relaxation in VASP, with steps from PET-MAD, 3 runs (24 atoms): 624 to 899 s each on 8 vCPUs (AMD EPYC, Intel Xeon).", "a film's single points in VASP, in r²SCAN+rVV10, r²SCAN, PBEsol and the LDA, with Bader's charges by critic2 (24 atoms): 549 s on 8 vCPUs (AMD EPYC).", "a film's one-shot HSE06 single point in VASP, after one in r²SCAN+rVV10 (24 atoms): 237 s on 16 vCPUs (AMD EPYC).", "a film's HSE06 single point in VASP, after one in r²SCAN+rVV10 (24 atoms): 1,095 s on 16 vCPUs (AMD EPYC).", "a crystal's single points in VASP, in r²SCAN+rVV10, r²SCAN, PBEsol and the LDA, with Bader's charges by critic2, 2 runs (12 atoms): 271 to 314 s each on 8 vCPUs (AMD EPYC).", "a crystal's one-shot HSE06 single point in VASP, after one in r²SCAN+rVV10, 3 runs (12 atoms): 185 to 311 s each on 8 vCPUs (AMD EPYC).", "a crystal's HSE06 single point in VASP, after one in r²SCAN+rVV10, 3 runs (12 atoms): 572 to 1,685 s each on 32 vCPUs (AMD EPYC, Intel Xeon).", "a crystal's r²SCAN+rVV10 relaxation in VASP, with steps from PET-MAD, 10 runs (12 to 24 atoms): 274 to 1,537 s each on 16 vCPUs (AMD EPYC, Intel Xeon).", "a crystal's single points in VASP, in r²SCAN+rVV10, r²SCAN, PBEsol and the LDA, with Bader's charges by critic2 (12 atoms): 179 s on 16 vCPUs (AMD EPYC)."]}